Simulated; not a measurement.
{"formula": "NaLiYb2F8", "space_group": "Cmcm", "property": "Bader charges", "method": {"name": "r²SCAN, with Bader's analysis of the density", "program": "our DFT code", "known_error": "In our tests on over 100 crystals, our DFT code's and VASP's mean charges of an element differed by 0.01 e in the median, and by about 0.3 e at most, in perchlorates, where our DFT code's match a calculation with all the electrons."}, "notes": ["Sites are numbered by element in the order of the structure's list, and are given only where an element's atoms differ by 0.05 e or more.", "A Bader charge is not an oxidation state: in a salt it's usually smaller, and in an alloy it also counts how the atoms share the space.", "Our own script averages the atoms' charges, and gives any maximum of the density on a bond between two like atoms of a non-metal or metalloid to those atoms.", "The values leave out spin–orbit coupling.", "The remaining notes are on the crystal's structure and ground state.", "r²SCAN binds trivalent Yb too weakly, by about 0.6 eV for each Yb atom beyond its usual error, and divalent YbCl₂ by 0.4, in our tests against measurement. It also puts Yb's filled 4f levels too high, which narrows the gap of a compound of divalent Yb or closes it.", "Beside the open 4f shell of trivalent Ce, Eu or Yb, the gap in r²SCAN usually opens at the 4f levels, and was 4 to 8 times too narrow in our tests on five oxides.", "With spin–orbit coupling a gap in r²SCAN is usually too narrow, so it needn't be nearer the real one than the gap without.", "r²SCAN can choose the wrong magnetic order, or give one to a crystal that really has none."], "caution": "The crystal's structure or ground state is in some doubt; see the notes after the results.", "values": {"mean_charges_e": {"Na": 0.91, "Li": 0.92, "Yb": 2.36, "F": -0.82}, "charges_of_unlike_sites_e": {"F1": -0.81, "F2": -0.85, "F3": -0.8, "F4": -0.82}, "mean_basin_volumes_Å3": {"Na": 8.2, "Li": 3.1, "Yb": 11.4, "F": 14.0}}, "structure": {"cell": {"a": 10.312, "b": 8.193, "c": 6.941}, "sites": [["Na", "4c", 0, 0.3412, 0.25], ["Li", "4a", 0, 0, 0], ["Yb", "8g", 0.1873, 0.7368, 0.25], ["F", "4c", 0, 0.6099, 0.25], ["F", "4c", 0, 0.9141, 0.25], ["F", "8g", 0.2185, 0.4733, 0.25], ["F", "16h", 0.1375, 0.2004, 0.0507]], "relaxed_in": "r²SCAN", "starting_structure": "a measured one from the Crystallography Open Database"}, "ground_state": {"method": "r²SCAN", "program": "our DFT code", "energy_above_hull_meV_per_atom": 15, "magnetic_order": "ferromagnetic", "kind_of_order_is_decided_in_this_method": false}, "notes_on_the_results": {"notes": ["The remaining notes are on the crystal's structure and ground state.", "The magnetic order is undecided, since the lowest states are too close to rank with confidence."]}, "run_times": {"this_property": ["Our DFT code, r²SCAN single point with Bader charges (24 atoms, 160 k-points, spin-polarised): 82 s on 16 vCPUs (AMD EPYC)."]}}